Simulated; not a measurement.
{"formula": "MgBe2N2", "space_group": "P-3m1", "property": "effective masses", "method": {"name": "r²SCAN without spin–orbit coupling or phonons, as the bare bands' conductivity masses, averaged over each edge's carriers at 300 K", "program": "The DFT code and BoltzTraP2 26.3.1", "known_error": "In our tests against HSE06 with spin–orbit coupling, r²SCAN's mean masses were 8% off for the electrons of 12 semiconductors and 13% off for the holes of nine, which were mostly too light."}, "notes": ["A carrier's mass is the harmonic mean over directions.", "The distance to the next band is the least at one k-point, among the states within 0.1 eV of the edge.", "Coordinates of k are in the reciprocal axes of the conventional cell.", "The remaining notes are on the crystal's structure and ground state.", "The gap in r²SCAN is typically 20 to 30% too narrow, by our tests."], "values": {"electron_mass_mₑ": 0.61, "electron_masses_by_direction_mₑ": {"in the ab plane": 0.47, "along c": 1.4}, "electron_density_of_states_mass_mₑ": 2.2, "effective_density_of_conduction_states_at_300_K_per_cm3": 8.1e+19, "conduction_bottom_at": "near k = (0, 0.49, 0.44)", "distance_to_the_next_conduction_band_eV": 2.07, "hole_mass_mₑ": 1.3, "hole_masses_by_direction_mₑ": {"in the ab plane": 1.0, "along c": 2.9}, "hole_density_of_states_mass_mₑ": 2.3, "effective_density_of_valence_states_at_300_K_per_cm3": 8.8e+19, "valence_top_at": "Γ", "distance_to_the_next_valence_band_eV": 0.0}, "structure": {"cell": {"a": 2.939, "c": 5.06}, "sites": [["Mg", "1a", 0, 0, 0], ["Be", "2d", "1/3", "2/3", 0.3721], ["N", "2d", "1/3", "2/3", 0.7226]], "relaxed_in": "r²SCAN", "starting_structure": "a measured one from the Crystallography Open Database"}, "ground_state": {"method": "r²SCAN", "program": "dft", "energy_above_hull_meV_per_atom": 0, "magnetic_order": "none"}, "notes_on_the_results": {"notes": ["Two bands meet at the valence top."]}, "run_times": {"this_property": ["r²SCAN single point with band energies, 6 runs (5 atoms, 320 k-points): from 4 s (bands at 1 k-point) to 6 s (bands at 320 k-points) on 4 vCPUs (AMD EPYC), summing to 33 s.", "BoltzTraP2, band interpolation and Boltzmann transport (5 atoms, 4 bands, 618 irreducible k-points): 20 s on 4 vCPUs (AMD EPYC).", "Together these used 3.5 vCPU-minutes."]}}